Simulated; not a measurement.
{"formula": "K2LiInBi2", "space_group": "Ibam", "property": "lattice thermal conductivity", "of": {"temperature_K": 300}, "method": {"name": "the phonons' Boltzmann equation with three-phonon, four-phonon and isotope scattering, and wave-like tunnelling between branches, on forces from r²SCAN+rVV10", "program": "The DFT code, phono3py 4.13 and FourPhonon 1.3, with our own scripts for the force constants", "known_error": "In our test of r²SCAN near 300 K on 44 crystals that are bonded in three dimensions, it lay typically 13% above single crystals' measured values and 50% above polycrystals', and one in ten was off by a factor of 2."}, "notes": ["The crystal is taken as perfectly ordered, and any mixing of its elements on one kind of site, as in a solid solution, would usually lower the conductivity, and greatly if their masses differ widely.", "The conductivity is a mean over directions, for the perfect lattice as it is at 0 K, whether or not that survives to this temperature.", "The force constants were fitted to the forces in 118 randomly displaced supercells, with Born charges found by perturbation theory with r²SCAN.", "The strongest bonds set the cubic forces' share, which says little of a loosely held atom.", "The carriers' medians are weighted by the heat that each mode carries, and that of the free path needn't be the product of the other two. These medians follow whichever modes still carry the heat, so more scattering can raise them.", "Branches are counted from the lowest at each wavevector.", "The phonons' mesh has 810 wavevectors, and a listed mode's share of the heat is that of all its equivalent wavevectors together. The modes nearest Γ also stand for the longer waves that the mesh misses, so their shares, and those of the lowest frequencies, depend on the mesh.", "Tunnelling between branches is in the conductivity, and is left out of the shares of the heat and of the medians.", "Wavevectors q are in the reciprocal axes of the conventional cell. After ≡ comes the shortest equivalent one.", "The vibrations are calculated without spin–orbit coupling, which can shift them with such heavy atoms.", "The remaining notes are on the crystal's structure and ground state.", "Without spin–orbit coupling, the gap in r²SCAN+rVV10 of a compound of Pb, Bi or Po can be far wider than the real one, as it is in PbTe and Bi₂Te₃.", "With spin–orbit coupling a gap in r²SCAN+rVV10 is usually too narrow, so it needn't be nearer the real one than the gap without."], "values": {"conductivity_W_per_m_K": 1.3, "conductivity_by_axis_W_per_m_K": {"a": 1.4, "b": 0.96, "c": 1.4}, "isotopically_pure_conductivity_W_per_m_K": 1.3, "conductivity_in_100_nm_grains_W_per_m_K": 0.87, "conductivity_by_axis_within_one_100_nm_grain_W_per_m_K": {"a": 0.96, "b": 0.53, "c": 1.1}, "frequency_below_which_heat_is_carried_in_100_nm_grains_cm-1": {"50%": 31, "90%": 98}, "percent_of_heat_by_the_lowest_three_branches_in_100_nm_grains": 65, "lattice_thermal_diffusivity_mm2_per_s": 1.0, "isochoric_heat_capacity_MJ_per_m3_K": 1.21, "heat_carriers": {"median_free_path_nm": 28, "median_speed_km_per_s": 1.3, "median_lifetime_ps": 18, "percent_of_heat_capacity_that_carries_half_the_heat": 1.0}, "frequency_below_which_heat_is_carried_cm-1": {"50%": 23, "90%": 77}, "percent_of_heat_by_frequency_cm-1": {"0 to 20": 39, "20 to 40": 36, "40 to 60": 12, "60 to 80": 3, "80 to 100": 3, "100 to 120": 3, "over 120": 3}, "percent_of_heat_by_branch": {"1": 27, "2": 25, "3": 23, "4": 4, "5": 3, "6": 2, "7 to 36": 17}, "modes_that_carry_the_most_heat": [{"branch": 2, "at": "q = (0, 1/5, 0)", "equivalent_wavevectors": 2, "frequency_cm-1": 6, "speed_km_per_s": 1.4, "lifetime_ps": 760, "percent_of_heat": 4.3}, {"branch": 1, "at": "q = (0, 1/5, 0)", "equivalent_wavevectors": 2, "frequency_cm-1": 5, "speed_km_per_s": 1.3, "lifetime_ps": 550, "percent_of_heat": 2.7}, {"branch": 1, "at": "q = (1/9, 0, 0)", "equivalent_wavevectors": 2, "frequency_cm-1": 8, "speed_km_per_s": 1.4, "lifetime_ps": 270, "percent_of_heat": 2.5}, {"branch": 3, "at": "q = (1/9, 1/5, 1/9)", "equivalent_wavevectors": 8, "frequency_cm-1": 22, "speed_km_per_s": 2.4, "lifetime_ps": 34, "percent_of_heat": 2.4}, {"branch": 3, "at": "q = (1/9, 0, 1/9)", "equivalent_wavevectors": 4, "frequency_cm-1": 20, "speed_km_per_s": 2.5, "lifetime_ps": 41, "percent_of_heat": 1.9}, {"branch": 1, "at": "q = (1/9, 0, 1/9)", "equivalent_wavevectors": 4, "frequency_cm-1": 10, "speed_km_per_s": 1.4, "lifetime_ps": 120, "percent_of_heat": 1.8}, {"branch": 3, "at": "q = (1/9, 1/5, 0)", "equivalent_wavevectors": 4, "frequency_cm-1": 18, "speed_km_per_s": 2.5, "lifetime_ps": 38, "percent_of_heat": 1.6}, {"branch": 3, "at": "q = (0, 1/5, 0)", "equivalent_wavevectors": 2, "frequency_cm-1": 10, "speed_km_per_s": 2.5, "lifetime_ps": 87, "percent_of_heat": 1.6}], "heat_capacity_weighted_anharmonic_linewidth_percent_of_frequency": 2.5, "cubic_forces_at_classical_thermal_displacements_percent_of_harmonic": 25, "four_phonon_percent_of_heat_carrying_phonons_scattering": 8, "tunnelling_percent_of_conductivity": 6}, "structure": {"cell": {"a": 6.879, "b": 16.38, "c": 7.041}, "sites": [["K", "8j", 0.2469, 0.1695, 0], ["Li", "4a", 0, 0, 0.25], ["In", "4b", 0.5, 0, 0.25], ["Bi", "8j", 0.2468, 0.3954, 0]], "relaxed_in": "r²SCAN+rVV10", "starting_structure": "a calculated one from the Alexandria database"}, "ground_state": {"method": "r²SCAN+rVV10", "program": "dft", "energy_above_hull_meV_per_atom": 0, "magnetic_order": "none"}, "notes_on_the_results": {"notes": ["The conductivity would be 9% higher without four-phonon scattering, and unchanged in the relaxation-time approximation.", "Our own correction for the longest sound waves, which phono3py's mesh samples poorly, gives 11% of the conductivity.", "The grains' walls are taken to scatter every phonon. The conductivity in grains includes 0.07 W/(m K) of tunnelling, which was calculated again with the walls' scattering added to the modes' widths. The values by axis within one grain include tunnelling.", "Tunnelling isn't calculated again for the mean values without four-phonon scattering and with one isotope of each element, but is held at 0.07 W/(m K).", "By the fitted force constants, the lowest optical mode at Γ is 43 cm⁻¹, moving the atoms mostly along c, with 78% of its kinetic energy on Bi and 18% on In; and the lowest mode of the waves that double the cell, at the zone-boundary point q = (0, 0, 1) ≡ (0, 1, 0), is 18 cm⁻¹, moving the atoms mostly along c, with 69% of its kinetic energy on Bi and 22% on In. Under 40 cm⁻¹ the fit can be off by tens of cm⁻¹, and can hide a weak instability. A mode can be low because its atoms are heavy, so these shares needn't show which atom is held most loosely.", "A separate calculation of its harmonic spectrum, by frozen waves, found no imaginary mode at its own wavevectors.", "The remaining notes are on the crystal's structure and ground state.", "Spin–orbit coupling takes the ground state's density of states at the Fermi level from 0.00 to 0.03 per eV per atom."]}, "run_times": {"this_property": ["Drawing of randomly displaced supercells: 2 s on 4 vCPUs (AMD EPYC).", "r²SCAN+rVV10 single point, 122 runs: from 14 s (60 atoms, 9 k-points) to 3.1 min (60 atoms, 40 k-points) on 16 vCPUs, summing to 1.7 h.", "r²SCAN DFPT permittivity and Born charges with their ground state (12 atoms, 120 k-points, further k-points of its own for the field's response): 2.1 min on 16 vCPUs (Intel Xeon).", "phono3py and FourPhonon, phonon Boltzmann transport with three-phonon scattering and randomly sampled four-phonon processes, after a fit of force constants to given forces (12 atoms, 810 three-phonon q-points): 4.2 min on 16 vCPUs (AMD EPYC).", "Together these used 28 vCPU-hours."]}}